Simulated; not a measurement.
{"formula": "LaIrB", "space_group": "Cmce", "property": "electric field gradients and quadrupole couplings", "method": {"name": "r²SCAN", "program": "dft", "known_error": "These runs use's own PAW data, which differ from the ground state's."}, "notes": ["The gradients are for atoms at rest. Vzz is the tensor's principal value of largest size. A coupling is the size of eQVzz/h, for the isotope's tabulated quadrupole moment Q (Stone, IAEA, INDC(NDS)-0833, 2021).", "Spin–orbit coupling is left out, which can move the gradients at and beside Ir. In our tests it moved some heavy elements' by next to nothing, and Bi's in Bi₂Se₃ by over half."], "caution": "Some of these results are doubtful; see the notes after them.", "structure": {"cell": {"a": 9.059, "b": 7.127, "c": 7.095}, "sites": [["La", "8d", 0.1806, 0, 0], ["Ir", "8f", 0, 0.1351, 0.3614], ["B", "8f", 0, 0.1617, 0.6583]], "relaxed_in": "r²SCAN", "starting_structure": "a guess, made by putting other elements into another crystal's structure, and relaxing or resizing it with learned potentials"}, "values": {"sites": {"La": {"Vzz_1e21_V_per_m2": -6.64, "asymmetry": 0.55, "isotope": "139La", "quadrupole_coupling_size_MHz": 33.1, "highest_NQR_line_MHz": 6.86}, "Ir": {"Vzz_1e21_V_per_m2": 42.6, "asymmetry": 0.98, "isotope": "191Ir", "quadrupole_coupling_size_MHz": 841, "highest_NQR_line_MHz": 483}, "B": {"Vzz_1e21_V_per_m2": 1.85, "asymmetry": 0.93, "isotope": "11B", "quadrupole_coupling_size_MHz": 1.82, "highest_NQR_line_MHz": 1.03}}}, "ground_state": {"method": "r²SCAN", "program": "dft", "energy_above_hull_meV_per_atom": 25, "magnetic_order": "none"}, "notes_on_the_results": {"notes": ["By Löwdin's projections in the DFT code, Ir's d orbitals hold 7.87 electrons, and dxy + dx²−y² − (dxz + dyz)/2 − dz² is −0.21, with z along the axis of Vzz. These counts move charge from anions to cations, so they compare only between sites with like neighbours, and to about 0.03 electron. A positive imbalance makes Vzz more positive, but uneven p orbitals, which aren't counted, often outweigh it.", "The gradient at Ir is less sure than the known error says.", "At La and B, a coarser mesh of k-points may change the gradient by up to a quarter, or by 0.04 × 10²¹ V/m² where it is small.", "Where the asymmetry is near 1, Vzz's sign and axis say little."]}, "run_times": {"this_property": ["r²SCAN single point with electric field gradients (12 atoms, 810 k-points): 97 s on 4 vCPUs (Intel Xeon).", "r²SCAN single point with electric field gradients on a coarser k-mesh as a check (12 atoms, 392 k-points): 72 s on 4 vCPUs (Intel Xeon).", "r²SCAN single point (12 atoms, 392 k-points): 13 s on 16 vCPUs (AMD EPYC).", "Together these used 15 vCPU-minutes."]}}